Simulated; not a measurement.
{"formula": "Y3Ti2Al9", "space_group": "Immm", "property": "relaxed structure and formation energy", "method": {"name": "r²SCAN", "program": "dft", "known_error": "On alloys and other crystals with few anions or none in our tests, it missed measured formation enthalpies by 0.05 eV per atom and volumes by 1.5% on average. Its competing phases and elements may have used any of our builds. Put on one zero, their energies agreed within 0.13 meV per atom in nine of ten, but about one magnetic run in fifty ended in another state."}, "notes": ["A learned potential took the relaxation's first steps, and DFT finished it. No distortion of lower symmetry was looked for, except any that an order of spins or orbitals brings, so the crystal may be unstable against one.", "The hull is built from a list of measured and predicted phases of these elements, in the same method. Most of those were relaxed by a learned potential and then loosely by DFT, which in a few left the potential's cell as it was.", "In our tests the cohesive energies of 22 transition metals missed by 0.4 eV per atom on average, and a compound carries its elements' errors in proportion.", "The states at the Fermi level are averaged over about 0.1 eV.", "A label such as Y1 counts that element's sites, in the structure's order.", "The formation energy is relative to hcp Y (ferromagnetic in r²SCAN, unlike the real metal; the moments lower that metal by about 40 meV per Y atom), ω-Ti (lower in r²SCAN than its usual form) and fcc Al.", "Our list of phases has no other structure of this formula, so none was compared."], "caution": "Some of these results are doubtful; see the notes after them.", "values": {"formation_energy_eV_per_atom": -0.45, "energy_above_hull_meV_per_atom": 88, "cohesive_energy_eV_per_atom": 4.31, "band_gap_eV": 0.0, "states_at_fermi_level_per_eV_per_atom": 0.36, "unenhanced_sommerfeld_coefficient_mJ_per_K2_per_mol_of_atoms": 0.85, "density_g_per_cm3": 3.65, "volume_Å3_per_atom": 19.67, "magnetic_order": "antiferromagnetic", "kind_of_order_is_decided_in_this_method": true, "net_moment_μB_per_formula_unit": 0.0, "dimensions_of_bonding": 3, "is_polar": false, "nearest_neighbours_Å": {"Al–Al": 2.59, "Ti–Al": 2.72, "Y–Al": 3.14}, "neighbours": {"Y1": "12 Al (4 at 3.24 and 8 at 3.29 Å)", "Y2": "14 Al at 3.14 to 3.52 Å and 2 Ti at 3.17 Å", "Ti": "8 Al (2 at 2.72, 2 at 2.78 and 4 at 2.82 Å), 2 Y at 3.17 Å and 1 Ti at 3.48 Å", "Al1": "4 Al at 2.75 Å, 4 Ti at 2.78 Å and 4 Y at 3.42 Å", "Al2": "4 Al (2 at 2.59, 1 at 2.75 and 1 at 2.85 Å), 2 Ti at 2.82 Å and 4 Y (2 at 3.14, 1 at 3.24 and 1 at 3.48 Å)", "Al3": "4 Al (2 at 2.59, 1 at 2.66 and 1 at 2.85 Å), 1 Ti at 2.72 Å and 5 Y (2 at 3.15, 2 at 3.29 and 1 at 3.52 Å)"}, "shortest_distances_of_other_pairs_Å": {"Y–Y": 3.96}, "lowest_mixture_of_other_formulas": [{"formula": "YAl2", "space_group": "Fd-3m", "share_of_atoms": 0.643, "formation_energy_eV_per_atom": -0.581, "structure_is_from": "the Materials Project"}, {"formula": "TiAl2", "space_group": "I4_1/amd", "share_of_atoms": 0.214, "formation_energy_eV_per_atom": -0.471, "structure_is_from": "the Materials Project"}, {"formula": "TiAl", "space_group": "P4/mmm", "share_of_atoms": 0.143, "formation_energy_eV_per_atom": -0.444, "structure_is_from": "the Materials Project"}], "energy_above_that_mixture_meV_per_atom": 88}, "structure": {"cell": {"a": 4.33, "b": 9.617, "c": 13.228}, "sites": [["Y", "2a", 0, 0, 0], ["Y", "4i", 0, 0, 0.2995], ["Ti", "4h", 0, 0.1807, 0.5], ["Al", "2d", 0.5, 0, 0.5], ["Al", "8l", 0, 0.2818, 0.1339], ["Al", "8l", 0, 0.3616, 0.3416]], "relaxed_in": "r²SCAN", "before_relaxation": {"source": "a calculated one from the Alexandria database", "space_group": "Immm", "cell": {"a": 4.345, "b": 9.624, "c": 13.24}, "sites": [["Y", "2a", 0, 0, 0], ["Y", "4i", 0, 0, 0.2968], ["Ti", "4h", 0, 0.1736, 0.5], ["Al", "2d", 0.5, 0, 0.5], ["Al", "8l", 0, 0.2836, 0.1341], ["Al", "8l", 0, 0.3613, 0.3436]]}}, "notes_on_the_results": {"notes": ["Only some starts reach its moments, and DFT often gives such a metal moments that the real one lacks, so this one's may not be real."]}, "run_times": {"relaxation_and_ground_state": ["The learned potential PET-MAD, first guess at the structure, which DFT may not use (14 atoms): 17 s on 4 vCPUs (Intel Xeon).", "r²SCAN single point, 4 runs (14 atoms): from 8 s (160 k-points, light settings) to 18 s (40 k-points, spin-polarised) on 4 vCPUs, summing to 51 s.", "r²SCAN single point, 21 runs: from 7 s (14 atoms, 324 k-points) to 48 s (28 atoms, 96 k-points, spin-polarised, light settings) on 16 vCPUs, summing to 6.4 min.", "r²SCAN relaxation, 4 runs: from 7 s (14 atoms, 135 k-points, 6 steps) to 42 s (28 atoms, 72 k-points, spin-polarised, 5 steps) on 16 vCPUs, summing to 77 s.", "r²SCAN single point with band energies (28 atoms, 162 k-points, bands at 102 k-points, spin-polarised): 64 s on 16 vCPUs (AMD EPYC).", "Together these used 2.4 vCPU-hours."]}}